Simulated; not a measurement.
{"series": "The residual resistivity of metals with Ag on sites of the host, about 3 for each 100 of all the crystal's sites", "what_changes": "the host", "about": "These values are gathered from the members' own records, and the series may have further members that aren't given here. A pair of members is compared in the methods that have both. The methods disagree on it if two put it in opposite orders, each by more than any stated margin, and it's otherwise too close to tell if one is within that margin. Signs are counted likewise. A percentage is null where the mean size is within the margin. Agreement between methods doesn't show that they're right.", "quantities": [{"quantity": "the residual resistivity, in µΩ·cm", "methods_and_checks": ["The Kubo–Greenwood formula on plane-wave DFT in VASP, with our own extrapolation from an added scattering rate η to none, in three random supercells of about 200 sites, with their atoms at rest after relaxations by a learned potential and then PBEsol. The cells' scatter leaves a value unsure by several per cent or more, in all the methods alike, so close members' order is unsure. We didn't calculate whether a crystal would hold so much disorder. We compared about 680 of our results with about 3 defects for each 100 sites, in PBEsol, with the dilute limit by another method and program, which they needn't match exactly. In hosts with ample carriers, about 530 defects with no spin gave a median of 0.99 times that limit, with four fifths between 0.78 and 1.22 times, and all between 0.3 and 2.5. Another 70 weak scatterers, whose limit is under 5 µΩ·cm, gave 0.8 to 2.3 times, and 34 that were run with spin 0.2 to 1.9. In semimetals and other hosts with few carriers, 46 gave 0.1 to 3.3 times. That leaves out the cases that we call unresolved and ten whose guests lay in another place, and no larger amount was compared. The functionals share these errors, so their spread is no bound on them. This method narrowly passed its lab check on crystals. r²SCAN (or PBEsol, for three with moments) was off by a factor of 1.32 on average, where our limit for passing is 1.35, against the measured residual resistivities of 21 crystals with 2 to 26% of vacancies or solutes. It gave 0.6 to 1.3 times the measured value, but 3.5 times for one nitride whose perfect crystal is unstable. It put in the right order all ten pairs that differ only in amount, and whose measured values differ by over 20%. None had interstitials or exchanged atoms, and none was of NiAl, TiN, Ru, Mo, Rh or Ir."], "members": [{"member": "Al (fcc), with 2.9 for each 100 of all its sites", "r²SCAN": 2.9, "PBEsol": 2.8, "LDA": 2.7}, {"member": "Ir (fcc), with 2.9 for each 100 of all its sites", "r²SCAN": 9.5, "PBEsol": 9.3, "LDA": 9.1}, {"member": "Mo (bcc), with 3.0 for each 100 of all its sites", "r²SCAN": 20.9, "PBEsol": 21.5, "LDA": 21.5}, {"member": "Rh (fcc), with 2.9 for each 100 of all its sites", "r²SCAN": 6.7, "PBEsol": 6.6, "LDA": 6.6}, {"member": "Ru (hcp), with 3.1 for each 100 of all its sites", "r²SCAN": 12.2, "PBEsol": 12.0, "LDA": 12.0}, {"member": "Ta (bcc), with 3.0 for each 100 of all its sites", "r²SCAN": 13.1, "PBEsol": 13.3, "LDA": 13.6}, {"member": "W (bcc), with 3.0 for each 100 of all its sites", "note": "Spin–orbit coupling, which these values lack, raised the resistivity of a lone defect of their sort by 15% in our other runs.", "r²SCAN": 25.5, "PBEsol": 24.6, "LDA": 23.6}], "agreement": {"margin": 2.0, "all methods": {"on_each_member's_sign": {"agree": 7, "disagree": 0}, "on_each_pair's_order": {"agree": 20, "disagree": 0, "too_close_to_tell": 1}}, "PBEsol against r²SCAN": {"on_each_member's_sign": {"agree": 7, "disagree": 0}, "on_each_pair's_order": {"agree": 20, "disagree": 0, "too_close_to_tell": 1}, "mean_difference": -0.1, "mean_absolute_difference_as_percent_of_the_mean_size": 2.5, "mean_absolute_difference_in_changes_between_members_as_percent_of_their_mean_size": 5.4}, "LDA against r²SCAN": {"on_each_member's_sign": {"agree": 7, "disagree": 0}, "on_each_pair's_order": {"agree": 20, "disagree": 0, "too_close_to_tell": 1}, "mean_difference": -0.243, "mean_absolute_difference_as_percent_of_the_mean_size": 4.3, "mean_absolute_difference_in_changes_between_members_as_percent_of_their_mean_size": 9.4}}}]}